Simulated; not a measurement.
{"formula": "Na3FeO3", "space_group": "Cc", "property": "band gap", "method": {"name": "HSE06, without phonons or spin–orbit coupling", "program": "dft", "known_error": "In our tests on 44 magnetic insulators of 3d metals, HSE06 missed the measured gap, mostly an edge of absorption, by 0.7 eV on average, and was usually too wide."}, "notes": ["The least direct gap is taken within one spin.", "HSE06's band edges were sought on its k-mesh, at points where the ground state's bands lie at or near their edges, and where its own levels pointed to a narrower gap. So a place that symmetry doesn't fix is usually taken from those bands, and is only rough.", "Excitations within a partly filled d shell can absorb light far below this gap.", "Coordinates of k are in the reciprocal axes of the conventional cell.", "The remaining notes are on the crystal's structure and ground state.", "A real form can lie above another if it is made at high pressure or temperature. DFT can also misrank two forms, as r²SCAN puts rutile above anatase, and hcp Co above bcc.", "r²SCAN+U can choose the wrong magnetic order, or give one to a crystal that really has none."], "values": {"band_gap_eV": 3.68, "gap_type": "between opposite spins", "valence_top_at": "near k = (0, 0.67, 0)", "conduction_bottom_at": "Γ", "least_direct_gap_eV": 3.74, "least_direct_gap_at": "Γ", "sizes_of_the_largest_moments_within_atomic_spheres_μB": {"Fe": 3.73, "O": 0.22}}, "structure": {"cell": {"a": 13.175, "b": 10.675, "c": 6.1, "beta": 116.8}, "sites": [["Na", "4a", 0, 0.0248, 0], ["Na", "4a", 0.0176, 0.4777, 0.4135], ["Na", "4a", 0.1231, 0.2899, 0.881], ["Na", "4a", 0.2524, 0.0444, 0.9303], ["Na", "4a", 0.2616, 0.4727, 0.6589], ["Na", "4a", 0.3627, 0.2361, 0.3667], ["Fe", "4a", 0.1334, 0.2383, 0.3487], ["Fe", "4a", 0.3881, 0.2632, 0.9256], ["O", "4a", 0.1417, 0.4022, 0.2495], ["O", "4a", 0.1804, 0.1258, 0.1767], ["O", "4a", 0.2339, 0.2315, 0.69], ["O", "4a", 0.3851, 0.3991, 0.1103], ["O", "4a", 0.438, 0.1236, 0.128], ["O", "4a", 0.4802, 0.3041, 0.7692]], "relaxed_in": "r²SCAN+U (U = 2.5 eV on Fe)", "starting_structure": "a measured one from the Crystallography Open Database"}, "ground_state": {"method": "r²SCAN+U", "program": "dft", "energy_above_hull_meV_per_atom": 7, "band_gap_eV": 2.72, "magnetic_order": "ferrimagnetic"}, "notes_on_the_results": {"notes": ["The valence top is in the spin of the negative moments, and the conduction bottom in the other.", "The remaining notes are on the crystal's structure and ground state.", "The crystal lies 7 meV per atom above another structure of this formula, a measured one (COD 1534968) in space group P2_1/c.", "Its opposed Fe moments are equal, as in an antiferromagnet, and it counts as ferrimagnetic only because no symmetry relates their sites."]}, "run_times": {"this_property": ["HSE06 single point with band energies (28 atoms, 24 k-points, bands at 4 k-points, spin-polarised): 2.1 min on 16 vCPUs (Intel Xeon)."]}}